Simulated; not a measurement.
{"formula": "HgCr2Se4", "space_group": "Fd-3m", "property": "sound speeds, the Debye temperature, and rough estimates of the thermal conductivity", "method": {"name": "Christoffel's equation for sound, starting from the crystal as relaxed in LAK", "program": "VASP 6.6.1", "run_in": "LAK", "by_quantity": ["Debye temperature, longitudinal speed of sound, transverse speed of sound: LAK, from the elastic constants"], "in_general": "The elastic constants, from strained cells in the ground state's own method, give the speeds and the Debye temperature. Cahill's model gives the conductivity of a glass, and Slack's formula a rough one for the crystal, with no scattering calculated and the anharmonicity guessed from Poisson's ratio. In our test on 51 measured crystals, with r²SCAN's elastic constants, Slack's was typically off by a factor of 2.6, either way. The ground state's own program gives the stresses. Our own scripts fit the elastic constants to them, and apply the published formulas."}, "structure": {"origin_choice": 2, "cell": {"a": 11.008}, "sites": [["Hg", "8a", 0.125, 0.125, 0.125], ["Cr", "16d", 0.5, 0.5, 0.5], ["Se", "32e", 0.2658, 0.2658, 0.2658]], "relaxed_in": "LAK", "starting_structure": "a calculated one from the Materials Project"}, "values": {"longitudinal_sound_speed_of_a_polycrystal_in_km/s": 4.01, "shear_sound_speed_of_a_polycrystal_in_km/s": 2.06, "Debye_mean_of_the_sound_speeds_in_km/s": 2.29, "highest_sound_speed_in_any_direction_in_km/s": 4.27, "lowest_sound_speed_in_any_direction_in_km/s": 1.63, "acoustic_impedance_of_a_polycrystal_in_MRayl": 24.8, "Debye_temperature_from_the_elastic_constants_in_K": 236, "least_lattice_thermal_conductivity_at_300_K_by_Cahill's_model_in_W/(m_K)": 0.52, "lattice_thermal_conductivity_at_300_K_by_Slack's_formula_in_W/(m_K)": 1.6}, "notes_on_the_results": {"notes": ["Sound, from the elastic constants by VASP's LAK: in a polycrystal 4.01 km/s lengthwise and 2.06 in shear, from a bulk modulus of 64.5 GPa, a shear modulus of 26.3 GPa and a density of 6.18 g/cm³. Its acoustic impedance is 24.8 MRayl.", "The three waves' speeds in km/s are 3.74, 2.42 and 2.42 along a. Over all directions they range from 1.63 to 4.27.", "Debye temperature: 236 K, from a mean speed of 2.29 km/s, which is over the single crystal's directions and weights the slowest waves most.", "Cahill's model gives 0.52 W/(m K) at 300 K for the conductivity that its lattice would have as a glass, which is roughly the least that it could have.", "Slack's formula gives 1.6 W/(m K) at 300 K, for 14 atoms in the primitive cell and a Grüneisen parameter of 1.91, which is only guessed from Poisson's ratio, 0.32. No scattering of phonons was calculated."]}, "run_times": {"this_calculation": ["The learned potential PET-OMat, finite-difference Hessian to precondition DFT's relaxation, 3 runs (14 atoms): 7 to 10 s each on 4 vCPUs (Intel Xeon), summing to 27 s.", "VASP, LAK relaxation in a fixed cell for the elastic constants, 2 runs (14 atoms, 8×8×8 k-mesh, spin-polarised, 4 steps): 49 to 62 min each on 32 vCPUs (AMD EPYC).", "VASP, LAK relaxation in a fixed cell for the elastic constants (14 atoms, 8×8×8 k-mesh, spin-polarised, 2 steps): 14 min on 16 vCPUs (Intel Xeon).", "Together these used 63 vCPU-hours."]}}